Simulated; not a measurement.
{"formula": "TlMgVO4", "space_group": "F-43m", "property": "refractive index and optical absorption", "method": {"name": "r²SCAN with spin–orbit coupling, by independent particles, with the shift that would give HSE06's gap without the coupling, and without excitons, local fields or phonons", "program": "dft", "known_error": "In our tests it missed 15 measured gaps of compounds of Tl, Pb or Bi by 0.4 eV on average, mostly too low, and eight refractive indices were 4% too high."}, "notes": ["Each transition is smeared by 0.1 eV, which limits how well an onset is placed.", "The onsets share the error of HSE06's gap. In our tests on 35 oxides of early transition metals to which it gave over 4 eV, HSE06's gap was always wider than the measured one, mostly an edge of absorption, by 1.0 eV on average.", "The remaining notes are on the crystal's structure and ground state.", "In our tests on thirteen oxides of pentavalent V, the gap in r²SCAN was from 13% narrower than the measured one to 30% wider, and more often wider.", "With spin–orbit coupling a gap in r²SCAN is usually too narrow, so it needn't be nearer the real one than the gap without."], "structure": {"cell": {"a": 8.308}, "sites": [["Tl", "4a", 0, 0, 0], ["Mg", "4c", 0.25, 0.25, 0.25], ["V", "4b", 0.5, 0.5, 0.5], ["O", "16e", 0.3818, 0.3818, 0.3818]], "relaxed_in": "r²SCAN", "starting_structure": "a calculated one from the Alexandria database"}, "values": {"refractive_index_at_long_wavelengths": 1.81, "electronic_permittivity": 3.26, "refractive_index_at_589_nm": 1.86, "abbe_number": 23, "onset_of_direct_absorption_at_1_per_μm_eV": 4.44, "onset_above_band_gap_eV": 0.0, "onset_of_direct_absorption_at_10_per_μm_eV": 5.08, "direct_absorption_at_589_nm_per_μm": 0, "efficiency_of_an_ideal_solar_cell_0.5_μm_thick_by_direct_absorption_percent": 0.0}, "ground_state": {"method": "r²SCAN", "program": "dft", "energy_above_hull_meV_per_atom": 94, "magnetic_order": "none"}, "notes_on_the_results": {"notes": ["Every transition is moved up by 0.95 eV, which without the coupling would make the least direct gap 5.02 eV, as in HSE06. The coupling narrows r²SCAN's least direct gap by 0.58 eV, to 3.49 eV, which the shift makes 4.44 eV. The band gap is taken as 4.44 eV too, since the change in r²SCAN's would leave the one in HSE06 at 4.56 eV, above that direct gap.", "Up to 11 eV, the mean ε₂, smoothed by 0.1 eV, has peaks of 4.9 at 5.8 eV, 4.7 at 7.1 eV and 3.7 at 9.1 eV.", "Without the coupling, by the same functional and shift, absorption would reach 1 per μm at 5.02 eV, which is at its band gap of 5.02 eV; the index at 589 nm would be 1.84; the Abbe number would be 23.9; a film's efficiency would be 0.0%."]}, "run_times": {"this_property": ["r²SCAN single point (7 atoms, 7×7×7 k-mesh): 10 s on 4 vCPUs (Intel Xeon).", "HSE06 single point with band energies (7 atoms, 4×4×4 k-mesh, bands at 2 k-points): 12 s on 16 vCPUs (Intel Xeon).", "r²SCAN+SOC single point with band energies (7 atoms, 4×4×4 k-mesh, with a search for the band edges over many further k-points): 6 s on 16 vCPUs (Intel Xeon).", "r²SCAN+SOC single point with independent-particle optics (7 atoms, 5×5×5 k-mesh, 30×30×30 k-mesh for the optics, 128 bands): 4.8 min on 16 vCPUs (Intel Xeon).", "r²SCAN single point with independent-particle optics (7 atoms, 5×5×5 k-mesh, 30×30×30 k-mesh for the optics, 64 bands): 43 s on 16 vCPUs (Intel Xeon).", "r²SCAN single point with independent-particle optics (7 atoms, 5×5×5 k-mesh, 64 bands, k·p interpolation between the k-points): 27 s on 4 vCPUs (Intel Xeon).", "Together these used 96 vCPU-minutes."]}}